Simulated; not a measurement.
{"formula": "Na2Cu2Si4O11·2H2O", "space_group": "P-1", "property": "magnetic ground state among collinear orders", "method": {"name": "r²SCAN", "program": "dft", "known_error": "On insulators without a U in our tests, it told rightly whether a magnet has a net moment or is an antiferromagnet in 124 of 135, missed measured ordered moments by 0.4 μB on average, and gave an order to 9 of 22 that really have none. Its competing phases and elements may have used one too. Put on one zero, their energies agreed within 0.13 meV per atom in nine of ten, but about one magnetic run in fifty ended in another state."}, "notes": ["The moments are spins alone, and a site's is that within a sphere whose radius is about 0.4 of its atom's shortest bond.", "A label such as O2 counts that element's sites, in the structure's order."], "caution": "Some of these results are doubtful; see the notes after them.", "structure": {"cell": {"a": 5.213, "b": 6.387, "c": 8.583, "alpha": 101.34, "beta": 94.08, "gamma": 102.82}, "sites": [["Na", "2i", 0.1418, 0.6375, 0.2992], ["Cu", "2i", 0.2976, 0.1145, 0.5707], ["H", "2i", 0.3422, 0.7511, 0.0031], ["H", "2i", 0.4139, 0.2878, 0.9074], ["Si", "2i", 0.0342, 0.1185, 0.1877], ["Si", "2i", 0.3846, 0.6625, 0.6678], ["O", "1a", 0, 0, 0], ["O", "2i", 0.01, 0.0487, 0.6962], ["O", "2i", 0.1813, 0.7274, 0.8006], ["O", "2i", 0.2643, 0.4103, 0.5864], ["O", "2i", 0.325, 0.2923, 0.2273], ["O", "2i", 0.3918, 0.8285, 0.5456], ["O", "2i", 0.4134, 0.7376, 0.1077]], "relaxed_in": "r²SCAN", "starting_structure": "a measured one from the Crystallography Open Database"}, "values": {"magnetic_order": "antiferromagnetic", "kind_of_order_is_decided_in_this_method": true, "net_moment_μB_per_formula_unit": 0.0, "site_moments_μB": {"Cu": [0.7, -0.7], "O2": [0.05, -0.05], "O4": [0.05, -0.05]}, "list_of_orders": [{"order": "the ground state's order (spins opposed in all of the Cu–Cu pairs at 2.99 Å, all at 3.17 Å, none at 5.33 Å and none at 7.88 Å)", "energy_meV_per_magnetic_atom": -11.8}, {"order": "spins opposed in all of the Cu–Cu pairs at 2.99 Å, all at 3.17 Å, none at 5.33 Å and all at 7.88 Å", "energy_meV_per_magnetic_atom": -11.8}, {"order": "spins opposed in all of the Cu–Cu pairs at 2.99 Å, none at 3.17 Å, none at 5.33 Å and all at 7.88 Å", "energy_meV_per_magnetic_atom": -11.7}, {"order": "spins opposed in all of the Cu–Cu pairs at 2.99 Å, none at 3.17 Å, none at 5.33 Å and none at 7.88 Å", "energy_meV_per_magnetic_atom": -11.6}, {"order": "parallel spins", "energy_meV_per_magnetic_atom": 0}]}, "measured": ["Measurements find no magnetic order, at a low temperature, by magnetic susceptibility and specific heat (with a singlet ground state; Moreira Dos Santos et al., Physical Review B, 2005)."], "ground_state": {"method": "r²SCAN", "program": "dft", "energy_above_hull_meV_per_atom": 18}, "notes_on_the_results": {"notes": ["By their coarse meshes of k-points, the list's energies can be several meV off.", "Spins are opposed in all of the Cu–Cu pairs at 3.02 Å and in all at 3.16 Å. The spins form alternating (2 −1 0) layers, 2.6 Å apart.", "This is the lowest state found from 17 collinear starts. The list's distances and energies, per Cu, are from rougher runs with fewer k-points, on the structure relaxed from parallel spins. With the two compared states relaxed and with the full k-points, this state lies 13.3 meV per Cu below parallel spins. The list leaves out further states, from −11.6 up.", "Without a U, the gap in r²SCAN of a compound with moments on an open d shell can be several times too narrow."]}}